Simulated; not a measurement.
{"formula": "K3NpO4(OH)2·2H2O", "space_group": "P2_1/c", "property": "surface energy and band edges", "of": {"face": "(0 0 1)", "termination": "H (out of KH), with H at 0.80 Å, O2H at 0.94 Å, O at 2.39 Å, O at 2.50 Å, K (out of KH) at 2.77 Å, KNp at 3.04 Å, KH at 3.33 Å, O at 3.57 Å, O at 3.69 Å, H at 4.16 Å, O2H at 4.30 Å, O2H at 5.13 Å, H at 5.27 Å, O at 5.75 Å, O at 5.86 Å, KH at 6.10 Å and KNp at 6.40 Å beneath it as cut"}, "method": {"name": "r²SCAN on a slab", "program": "dft"}, "notes": ["The cut isn't flat, but goes round some atoms.", "The slab is bare and stoichiometric. A learned potential (PET-OMat) chose its cut and starting positions, from which r²SCAN relaxed it.", "The values leave out spin–orbit coupling.", "The remaining notes are on the crystal's structure and ground state.", "Where empty 5f levels set the gap, that in r²SCAN can be far narrower than a hybrid functional's, and we haven't tested it against measurement.", "With spin–orbit coupling a gap in r²SCAN is usually too narrow, so it needn't be nearer the real one than the gap without."], "caution": "Some of these results are doubtful; see the notes after them.", "structure": {"cell": {"a": 7.8, "b": 8.35, "c": 7.712, "beta": 119.4}, "sites": [["K", "2a", 0, 0, 0], ["K", "4e", 0.4133, 0.1943, 0.4595], ["Np", "2c", 0, 0, 0.5], ["O", "4e", 0.1347, 0.1954, 0.5793], ["O", "4e", 0.1714, 0.5657, 0.903], ["O", "4e", 0.224, 0.6048, 0.3206], ["O", "4e", 0.4467, 0.5025, 0.6879], ["H", "4e", 0.1916, 0.7155, 0.3328], ["H", "4e", 0.3634, 0.5406, 0.5479], ["H", "4e", 0.4306, 0.5378, 0.3032]], "relaxed_in": "r²SCAN", "starting_structure": "a calculated one from the Materials Project", "slab": {"atoms": 72, "thickness_A": 13.4, "surface_cell": {"a": 7.8, "b": 8.35, "gamma": 90.0}}}, "values": {"surface_energy_J_per_m2": null, "ionisation_energy_eV": null, "electron_affinity_eV": null}, "ground_state": {"method": "r²SCAN", "program": "dft", "energy_above_hull_meV_per_atom": 0, "magnetic_order": "none"}, "notes_on_the_results": {"notes": ["More than 3.5 Å below the face, neighbouring atoms move 0.6 Å against each other as the slab relaxes, so it may no longer be a piece of this crystal. So its figures are unreliable, and none is given as a value.", "The cut breaks 18.4 K–O (2.77 to 3.06 Å) bonds per nm², besides 3.1 K–O (3.18 Å) contacts and 9.2 H···O (1.63 to 1.93 Å) hydrogen bonds, for the two new faces together."], "on_the_method": {"known_error": "None applies, since it gives no value."}}, "run_times": {"this_property": ["The learned potential PET-OMat, first guess at the structure, which DFT may not use (36 atoms): 14 s on 4 vCPUs (AMD EPYC).", "The learned potential PET-OMat, screening and relaxations of candidate slabs, 4 runs: from 2.8 min (at most 128 atoms, 1 face) to 13 min (at most 128 atoms, 12 faces) on 16 vCPUs, summing to 27 min.", "r²SCAN relaxation in a fixed cell, 7 runs (cell with vacuum): from 2.6 min (72 atoms, 6 k-points, 12 steps) to 30 min (72 atoms, 6 k-points, 31 steps) on 16 vCPUs, summing to 73 min.", "r²SCAN single point, 12 runs: from 6 s (36 atoms, 36 k-points) to 3.9 min (108 atoms, 9 k-points, cell with vacuum) on 16 vCPUs, summing to 15 min.", "r²SCAN single point (36 atoms, 3×3×3 k-mesh): 30 s on 4 vCPUs (Intel Xeon).", "r²SCAN single point with band energies, 3 runs (108 atoms, 9 k-points, cell with vacuum): from 3.1 min (bands at 16 k-points) to 8.8 min (bands at 20 k-points) on 16 vCPUs, summing to 15 min.", "r²SCAN single point with band energies, 2 runs (36 atoms, bands at 1 k-point): 40 s (20 k-points) and 42 s (3×3×3 k-mesh) on 4 vCPUs (Intel Xeon).", "HSE06 single point with band energies (36 atoms, 3×3×3 k-mesh, bands at 2 k-points): 4.3 min on 16 vCPUs (Intel Xeon).", "HSE06 single point, 3 runs (72 atoms, 4 k-points, cell with vacuum): 20 to 32 min each on 16 vCPUs, summing to 81 min.", "Together these used 58 vCPU-hours.", "These runs were for 4 cuts of its faces together."]}}